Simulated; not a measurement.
{"formula": "KPbBr3", "space_group": "Cmcm", "property": "refractive index and optical absorption", "method": {"name": "r²SCAN+rVV10 by independent particles, moved to HSE06's gap, without excitons, local fields, phonons or spin–orbit coupling", "program": "dft", "known_error": "In our tests on 54 crystals with direct gaps over 1.2 eV, it missed the refractive index measured below the gap by 3% on average, while Abbe numbers were about a quarter too high, and absorption near the edge was often only half the measured."}, "notes": ["If p, d or f levels of Pb form a band edge, spin–orbit coupling mixes them, which can brighten a weak or forbidden transition, though not one that parity forbids, and can shrink the spread between polarisations.", "The onsets share the error of HSE06's gap. In our tests on 56 compounds of Tl, Pb or Bi, HSE06 without spin–orbit coupling missed the measured gap by 0.5 eV on average, and was usually too wide.", "If this is a halide perovskite, its gap with the coupling is far too narrow: in our tests by 0.5 eV with germanium, and in static cubic cells by 1.1 to 2.1 with tin and 1.5 with lead.", "Coordinates of k are in the reciprocal axes of the conventional cell.", "The remaining notes are on the crystal's structure and ground state.", "Without spin–orbit coupling, the gap in r²SCAN+rVV10 of a halide of Tl or Pb is typically about 10% too narrow.", "With spin–orbit coupling a gap in r²SCAN+rVV10 is usually too narrow, so it needn't be nearer the real one than the gap without."], "caution": "Some of these results are doubtful; see the notes after them.", "structure": {"cell": {"a": 4.353, "b": 14.136, "c": 11.014}, "sites": [["K", "4c", 0, 0.2489, 0.25], ["Pb", "4a", 0, 0, 0], ["Br", "4c", 0, 0.9188, 0.25], ["Br", "8f", 0, 0.3571, 0.5596]], "relaxed_in": "r²SCAN+rVV10", "starting_structure": "a calculated one, made by putting other elements into a structure from the Materials Project or the Crystallography Open Database and relaxing it with the learned potential PET-OMat"}, "values": {"refractive_index_at_long_wavelengths": 2.02, "electronic_permittivity": 4.07, "refractive_index_at_589_nm": 2.1, "refractive_index_at_589_nm_by_polarisation": {"along a": 2.1, "along b": 2.08, "along c": 2.12}, "birefringence_at_long_wavelengths": 0.019, "birefringence_at_589_nm": 0.032, "abbe_number": 16, "onset_of_direct_absorption_at_1_per_μm_eV": 3.78, "onset_above_band_gap_eV": 0.17, "onset_of_direct_absorption_at_10_per_μm_eV": 4.16, "direct_absorption_at_589_nm_per_μm": 0, "efficiency_of_an_ideal_solar_cell_0.5_μm_thick_by_direct_absorption_percent": 0.3}, "ground_state": {"method": "r²SCAN+rVV10", "program": "dft", "energy_above_hull_meV_per_atom": 10, "magnetic_order": "none"}, "notes_on_the_results": {"notes": ["Every transition is moved up by 0.43 eV, which makes the least direct gap 3.70 eV, as in HSE06. The band gap in HSE06 is 3.60 eV, and without phonons nothing is absorbed between the two.", "The transition across r²SCAN+rVV10's least direct gap, at the zone-boundary point k = (0, 1, 0), is weak: its Kane energy 2|p|²/m is 0.94 eV, as a mean over polarisations (0.00 along a, 0.00 along b and 2.8 along c). The first transition at that point whose mean Kane energy is 1 eV or more lies 0.45 eV higher.", "Some polarisation reaches 1 per μm at 3.73 eV, and at 4.23 eV all of them do, a spread of 0.51 eV. By axis, it is first reached at 4.23 eV along a, 3.77 eV along b and 3.73 eV along c.", "Up to 11 eV, the mean ε₂, smoothed by 0.1 eV, has peaks of 8.4 at 5.6 eV and 4.1 at 9.0 eV.", "Spin–orbit coupling, which is left out, narrows the least direct gap by 0.78 eV, and may move the onsets by as much. A solar cell's efficiency could be far from this one.", "The remaining notes are on the crystal's structure and ground state.", "Another structure of this formula, one built by analogy in space group Pnma, lies 7 meV per atom below the crystal."]}, "run_times": {"this_property": ["HSE06 single point with band energies (10 atoms, 24 k-points, bands at 4 k-points): 17 s on 16 vCPUs (AMD EPYC).", "r²SCAN+rVV10 single point with independent-particle optics (10 atoms, 81 k-points, 103 bands, k·p interpolation between the k-points): 88 s on 4 vCPUs (Intel Xeon).", "r²SCAN+rVV10 single point with independent-particle optics (10 atoms, 81 k-points, 1 k-point for the optics, 24 empty bands): 50 s on 4 vCPUs (Intel Xeon).", "Together these used 14 vCPU-minutes."]}}